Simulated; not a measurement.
{"formula": "Ba2FeSe3", "space_group": "Pnma", "property": "Bader charges", "method": {"name": "r²SCAN+rVV10, with Bader's analysis of the density", "program": "our DFT code", "known_error": "In our tests on over 100 crystals, our DFT code's and VASP's mean charges of an element differed by 0.01 e in the median, and by about 0.3 e at most, in perchlorates, where our DFT code's match a calculation with all the electrons."}, "notes": ["Sites are numbered by element in the order of the structure's list, and are given only where an element's atoms differ by 0.05 e or more.", "A Bader charge is not an oxidation state: in a salt it's usually smaller, and in an alloy it also counts how the atoms share the space.", "Our own script averages the atoms' charges, and gives any maximum of the density on a bond between two like atoms of a non-metal or metalloid to those atoms.", "The remaining notes are on the crystal's structure and ground state.", "r²SCAN's large moments can open a gap in a chalcogenide or pnictide of Fe, Co or Ni that is really a metal, as FeSe is, though a real gap may also be over twice as wide.", "r²SCAN+rVV10 can choose the wrong magnetic order, or give one to a crystal that really has none."], "values": {"mean_charges_e": {"Ba": 1.44, "Fe": 0.86, "Se": -1.24}, "charges_of_unlike_sites_e": {"Se1": -1.27, "Se2": -1.25, "Se3": -1.2}, "mean_basin_volumes_Å3": {"Ba": 27.3, "Fe": 14.5, "Se": 35.7}}, "structure": {"cell": {"a": 8.944, "b": 4.454, "c": 17.68}, "sites": [["Ba", "4c", 0.0896, 0.25, 0.2091], ["Ba", "4c", 0.2537, 0.25, 0.9537], ["Fe", "4c", 0.1287, 0.25, 0.6346], ["Se", "4c", 0.1744, 0.25, 0.7721], ["Se", "4c", 0.3691, 0.25, 0.5684], ["Se", "4c", 0.4907, 0.25, 0.1049]], "relaxed_in": "r²SCAN+rVV10", "starting_structure": "a calculated one from the Open Quantum Materials Database"}, "ground_state": {"method": "r²SCAN+rVV10", "program": "our DFT code", "energy_above_hull_meV_per_atom": 21, "magnetic_order": "antiferromagnetic"}, "notes_on_the_results": {"notes": ["The remaining notes are on the crystal's structure and ground state.", "Another structure of this formula, one from the Materials Project in space group Pnma too but with its atoms arranged differently, lies 5 meV per atom below the crystal."]}, "run_times": {"this_property": ["Our DFT code, r²SCAN+rVV10 single point with Bader charges (48 atoms, 36 k-points, spin-polarised): 11 min on 16 vCPUs (Intel Xeon)."]}}